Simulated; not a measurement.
{"formula": "Sc2Ni2Si", "space_group": "C2/c", "property": "electric field gradients and quadrupole couplings", "method": {"name": "r²SCAN", "program": "our DFT code", "known_error": "In our tests on 74 crystals, 83 quadrupole couplings of various elements lay typically 10% from the measured ones, and within 25% four times in five, though small ones can be far off."}, "notes": ["The gradients are for atoms at rest. Vzz is the tensor's principal value of largest size. A coupling is the size of eQVzz/h, for the isotope's tabulated quadrupole moment Q (Stone, IAEA, INDC(NDS)-0833, 2021).", "The gradient at Ni is less sure than the known error says. In our repeats of gradients over 0.3 × 10²¹ V/m² that passed our other checks, our DFT code's and VASP's sizes differed by over a quarter at 17 of 48 sites of Ni and 12 of 44 of Ir, against 4% of all others."], "caution": "Some of these results are doubtful; see the notes after them.", "structure": {"cell": {"a": 8.637, "b": 5.055, "c": 7.177, "beta": 103.82}, "sites": [["Sc", "8f", 0.1507, 0.1401, 0.1503], ["Ni", "8f", 0.1302, 0.3675, 0.4991], ["Si", "4e", 0, 0.6482, 0.25]], "relaxed_in": "r²SCAN", "starting_structure": "a calculated one from the Alexandria database"}, "values": {"sites": {"Sc": {"Vzz_1e21_V_per_m2": 2.66, "asymmetry": 0.64, "Vzz_axis": "at 70° to its shortest bond (to Ni)", "isotope": "45Sc", "quadrupole_coupling_size_MHz": 14.1, "highest_NQR_line_MHz": 2.9}, "Ni": {"Vzz_1e21_V_per_m2": 4.28, "asymmetry": 0.13, "isotope": "61Ni", "quadrupole_coupling_size_MHz": 16.8, "highest_NQR_line_MHz": 8.41}, "Si": {"Vzz_1e21_V_per_m2": -1.66, "asymmetry": 0.22}}}, "ground_state": {"method": "r²SCAN", "program": "our DFT code", "energy_above_hull_meV_per_atom": 20, "magnetic_order": "none"}, "notes_on_the_results": {"notes": ["At Ni and Si, a coarser mesh of k-points may change the gradient by up to a quarter, or by 0.04 × 10²¹ V/m² where it is small."]}, "run_times": {"this_property": ["Our DFT code, r²SCAN single point with electric field gradients, 2 runs (10 atoms): 30 s (1,280 k-points) and 45 s (2,560 k-points) on 16 vCPUs (Intel Xeon)."]}}